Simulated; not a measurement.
{"formula": "InGaF6", "space_group": "P-31c", "property": "electronic permittivity and Born charges", "method": {"name": "HSE06 perturbation theory, with the ions held, on the structure from r²SCAN", "program": "dft", "known_error": "In our tests of HSE06 on 19 crystals without moments, the electronic permittivity was typically 2% from the measured one, and at worst 35% too low."}, "notes": ["The indices and the reflectance, at normal incidence, hold well below the gap and above the vibrations, and the polarisability is by Clausius and Mossotti's relation. A single permittivity is a mean over directions, and the single index and the reflectance follow from the mean electronic permittivity. The principal indices are listed lowest first, and the birefringence is their spread.", "Tensors have x along a and y in the plane of a and b, and a Born tensor is that of the atom at its site's listed position, with a row for each direction of the field.", "The structure's stability wasn't tested in HSE06.", "The remaining notes are on the crystal's structure and ground state.", "The gap of a halide in r²SCAN is typically 25 to 35% too narrow, by our tests."], "caution": "The crystal's structure or ground state is in some doubt; see the notes after the results.", "structure": {"cell": {"a": 4.991, "c": 9.335}, "sites": [["In", "2c", "1/3", "2/3", 0.25], ["Ga", "2b", 0, 0, 0], ["F", "12i", 0.0145, 0.3153, 0.1179]], "relaxed_in": "r²SCAN", "starting_structure": "a calculated one from the Alexandria database"}, "values": {"electronic_permittivity": 2.21, "refractive_index": 1.49, "principal_refractive_indices": [1.48, 1.48, 1.497], "birefringence": 0.017, "reflectance_below_the_gap": 0.038, "electronic_polarisability_Å3_per_formula_unit": 6.9, "electronic_permittivity_tensor": [[2.19, 0, 0], [0, 2.19, 0], [0, 0, 2.24]], "born_charges_e": [{"site": "In", "mean": 3.31, "tensor": [[3.25, 0, 0], [0, 3.25, 0], [0, 0, 3.42]]}, {"site": "Ga", "mean": 3.22, "tensor": [[3.15, 0.33, 0], [-0.33, 3.15, 0], [0, 0, 3.37]]}, {"site": "F", "mean": -1.09, "tensor": [[-0.77, 0.01, 0.02], [0.05, -1.36, -0.51], [0.02, -0.49, -1.13]]}]}, "ground_state": {"method": "r²SCAN", "program": "dft", "energy_above_hull_meV_per_atom": 7, "magnetic_order": "none"}, "notes_on_the_results": {"notes": ["The remaining notes are on the crystal's structure and ground state.", "The crystal lies 7 meV per atom above another structure of this formula, one from Alexandria in space group R-3."]}, "run_times": {"this_property": ["HSE06 single point (16 atoms, 18 k-points): 16 s on 16 vCPUs (Intel Xeon).", "HSE06 DFPT permittivity and Born charges with their ground state (16 atoms, 18 k-points, further k-points of its own for the field's response): 69 s on 16 vCPUs (Intel Xeon).", "Together these used 23 vCPU-minutes."]}}